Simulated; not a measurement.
{"formula": "Sr2PdAmO6", "space_group": "P2_1/c", "property": "Bader charges", "method": {"name": "r²SCAN, with Bader's analysis of the density", "program": "our DFT code", "known_error": "In our tests on over 100 crystals, our DFT code's and VASP's mean charges of an element differed by 0.01 e in the median, and by about 0.3 e at most, in perchlorates, where our DFT code's match a calculation with all the electrons."}, "notes": ["A Bader charge is not an oxidation state: in a salt it's usually smaller, and in an alloy it also counts how the atoms share the space.", "Our own script averages the atoms' charges, and gives any maximum of the density on a bond between two like atoms of a non-metal or metalloid to those atoms.", "Electrons between the atoms, as in an electride, count as an atom's unless the density has a maximum there.", "The values leave out spin–orbit coupling.", "The remaining notes are on the crystal's structure and ground state.", "Nearly all the compounds of Am from which the hull is built are copies of like elements' compounds, so a missing competing phase is likelier than usual.", "A partly filled 5f shell has several states in r²SCAN, and a calculation can end in one that is up to 0.1 eV per atom above the lowest, with another gap and another ranking of the magnetic orders. In our tests against measurement, r²SCAN bound trivalent americium too weakly, by about 0.8 eV for each Am atom, and tetravalent by 0.4. So it can make americium divalent where it really isn't.", "The ground state's moments on americium are the spins alone, without the orbital moments that spin–orbit coupling brings. In trivalent americium, the usual kind, the orbital moment cancels the spin, so americium may really have no moment.", "r²SCAN puts the filled 5f levels of americium too high and the empty ones too low, which can close a gap, and then makes its magnetic order unreliable.", "Without a U, r²SCAN can turn an insulating oxide or halide with moments into a metal.", "r²SCAN can give a metal moments that are too large, or that the real one lacks, and can choose the wrong order."], "values": {"mean_charges_e": {"Sr": 1.62, "Pd": 1.47, "Am": 2.27, "O": -1.17}, "mean_basin_volumes_Å3": {"Sr": 16.4, "Pd": 11.1, "Am": 14.9, "O": 13.2}}, "structure": {"cell": {"a": 5.8, "b": 5.85, "c": 9.92, "beta": 124.96}, "sites": [["Sr", "4e", 0.2387, 0.0362, 0.7479], ["Pd", "2a", 0, 0, 0], ["Am", "2d", 0.5, 0, 0.5], ["O", "4e", 0.1642, 0.2225, 0.4604], ["O", "4e", 0.234, 0.707, 0.4604], ["O", "4e", 0.3177, 0.0192, 0.2407]], "relaxed_in": "r²SCAN", "starting_structure": "a guess, made by putting other elements into another crystal's structure, with its cell estimated from like compounds, by learned potentials and a fit to DFT's volumes"}, "ground_state": {"method": "r²SCAN", "program": "our DFT code", "energy_above_hull_meV_per_atom": 12, "magnetic_order": "ferromagnetic"}, "run_times": {"this_property": ["Our DFT code, r²SCAN single point with Bader charges (20 atoms, 360 k-points, spin-polarised): 4.9 min on 16 vCPUs (Intel Xeon)."]}}